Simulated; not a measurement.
{"formula": "BaVSi2O7", "space_group": "Cmcm", "property": "relaxed structure and formation energy", "method": {"name": "r²SCAN+U (U = 1 eV on V)", "program": "dft", "known_error": "On oxides and halides with a U in our tests, it missed measured formation enthalpies by 0.03 eV per atom and volumes by 1% on average. Its competing phases and elements may have used one too. Put on one zero, their energies agreed within 0.13 meV per atom in nine of ten, but about one magnetic run in fifty ended in another state."}, "notes": ["A learned potential took the relaxation's first steps, and DFT finished it. No distortion of lower symmetry was looked for, except any that an order of spins or orbitals brings, so the crystal may be unstable against one.", "The hull is built from a list of measured and predicted phases of these elements, in the same method. Most of those were relaxed by a learned potential and then loosely by DFT, which in a few left the potential's cell as it was.", "The energies of the metals with a U, and of O₂, F₂ and Cl₂, each have a shift that is fitted to measured formation enthalpies.", "A label such as O1 counts that element's sites, in the structure's order.", "The crystal's relaxation began in space group Ama2 with 22 atoms in the primitive cell, and ended within 0.03 Å of the higher symmetry of space group Cmcm.", "The formation energy is relative to bcc Ba, V's fitted energy, diamond Si and O₂'s fitted energy.", "Its gap is called direct or indirect in the zone of the magnetic cell, which is twice as large as the crystal's primitive cell and folds its bands.", "In our tests on six oxides and oxyhalides of Ti or V with one d electron, the gap in r²SCAN with a U was 0.1 to 0.7 eV too narrow in three, but about 0.8 too wide in the three whose measured gaps are only 0.1 to 0.2 eV.", "r²SCAN+U can choose the wrong magnetic order, or give one to a crystal that really has none.", "A U can give moments to a compound with one d electron that really has none, as it does the metal SrVO₃, and VO₂, whose ions really pair."], "caution": "Some of these results are doubtful; see the notes after them.", "structure": {"cell": {"a": 5.357, "b": 15.298, "c": 7.099}, "sites": [["Ba", "4c", 0, 0.2933, 0.25], ["V", "4c", 0, 0.6047, 0.25], ["Si", "8f", 0, 0.1038, 0.5237], ["O", "4a", 0, 0, 0], ["O", "4c", 0, 0.5003, 0.25], ["O", "4c", 0, 0.869, 0.25], ["O", "16h", 0.2498, 0.1472, 0.0624]], "relaxed_in": "r²SCAN+U (U = 1 eV on V)", "before_relaxation": {"source": "a calculated one from the Materials Project", "space_group": "Ama2", "cell": {"a": 7.19, "b": 15.501, "c": 5.427}, "sites": [["Ba", "4b", 0.25, 0.2063, 0], ["V", "4b", 0.25, 0.3939, 0.4948], ["Si", "8c", 0.0239, 0.1035, 0.4982], ["O", "4a", 0, 0, 0.5006], ["O", "4b", 0.25, 0.1301, 0.4967], ["O", "4b", 0.25, 0.4996, 0.4807], ["O", "8c", 0.0609, 0.3509, 0.2451], ["O", "8c", 0.062, 0.354, 0.748]]}}, "values": {"formation_energy_eV_per_atom": -3.079, "energy_above_hull_meV_per_atom": 0, "band_gap_eV": 2.77, "gap_is_direct": false, "least_direct_gap_eV": 2.82, "density_g_per_cm3": 4.07, "volume_Å3_per_atom": 13.22, "magnetic_order": "antiferromagnetic", "kind_of_order_is_decided_in_this_method": true, "net_moment_μB_per_formula_unit": 0.0, "dimensions_of_bonding": 3, "is_polar": false, "nearest_neighbours_Å": {"Si–O": 1.6, "V–O": 1.6, "Ba–O": 2.75}, "neighbours": {"Ba": "11 O at 2.75 to 3.17 Å", "V": "5 O (1 at 1.60 and 4 at 2.00 Å) [VO₅ square pyramid]", "Si": "4 O (1 at 1.60, 2 at 1.61 and 1 at 1.66 Å) [SiO₄ tetrahedron, angles 105 to 112°]", "O1": "2 Si at 1.60 Å (180° apart)", "O2": "1 V at 1.60 Å and 1 Ba at 3.17 Å", "O3": "2 Si at 1.66 Å (151° apart) and 2 Ba at 2.92 Å", "O4": "1 Si at 1.61 Å, 1 V at 2.00 Å (Si–O–V 132°) and 2 Ba at 2.75 and 2.93 Å"}, "shortest_distances_of_other_pairs_Å": {"Si–Si": 3.19, "V–Si": 3.31, "Ba–Si": 3.49, "Ba–V": 3.88}, "lowest_mixture_of_other_formulas": [{"formula": "SiO2", "space_group": "P3_221", "share_of_atoms": 0.382, "formation_energy_eV_per_atom": -3.12, "structure_is_from": "the Materials Project"}, {"formula": "Ba3V2O8", "space_group": "R-3m", "share_of_atoms": 0.236, "formation_energy_eV_per_atom": -3.077, "structure_is_from": "the Materials Project"}, {"formula": "Ba2VSi2O8", "space_group": "P4bm", "share_of_atoms": 0.236, "formation_energy_eV_per_atom": -3.171, "structure_is_from": "the Materials Project"}, {"formula": "V2SiO5", "space_group": "Fddd", "share_of_atoms": 0.145, "formation_energy_eV_per_atom": -2.754, "structure_is_from": "Alexandria"}], "energy_above_that_mixture_meV_per_atom": -11}, "measured": ["Measured on BaVSi2O7 (suzukiite): density 4 g/cm³.", "Measured on BaVO(SiO3)2 (suzukiite, Ama2): density 4.03 g/cm³ (from X-ray cell; natural, contains about 3.2% SrO)."], "notes_on_the_results": {"notes": ["Through its 11 O, Ba shares edges with 4 Ba, 4 V and 6 Si, and corners with 2 Ba and 1 V. Through its 5 O, V shares edges with 4 Ba, and corners with 1 Ba and 4 Si. Through its 4 O, Si shares edges with 3 Ba, and corners with 2 V and 2 Si (Si–O–Si 151 to 180°).", "Another structure of this formula, one from the Materials Project in space group I4/m, lies 10 meV per atom above the crystal.", "Occupations of the d shells' natural orbitals, out of 1 for each spin, with U = 1 eV on V: V, majority 0.99, 0.37, 0.29 × 2, 0.22 and minority 0.31, 0.23 × 2, 0.22, 0.08.", "The electrons with a U may settle in several states, and this is the lowest that a search found in this cell."]}, "run_times": {"relaxation_and_ground_state": ["r²SCAN+U single point, 10 runs: from 10 s (22 atoms, 36 k-points, light settings) to 3.5 min (22 atoms, 144 k-points, spin-polarised) on 4 vCPUs, summing to 8.4 min.", "r²SCAN+U single point, 6 runs (44 atoms, spin-polarised, light settings): from 9 s (12 k-points) to 18 s (24 k-points) on 16 vCPUs (AMD EPYC), summing to 97 s.", "r²SCAN+U search for the lowest filling of the orbitals, 2 runs (spin-polarised, light settings): 65 s (44 atoms, 6 k-points) and 85 s (22 atoms, 10 k-points) on 4 vCPUs (Intel Xeon Platinum 8259CL).", "r²SCAN+U relaxation, 2 runs (spin-polarised): 2.3 min (22 atoms, 36 k-points, 8 steps) and 4.8 min (44 atoms, 18 k-points, 7 steps) on 4 vCPUs (Intel Xeon).", "r²SCAN+U relaxation (44 atoms, 72 k-points, spin-polarised, 2 steps): 5 s on one H100 GPU.", "r²SCAN+U single point with band energies, 2 runs (44 atoms, 72 k-points, spin-polarised): 50 s (bands at 55 k-points) and 53 s (bands at 48 k-points) on 16 vCPUs (AMD EPYC).", "Together these used 2.1 vCPU-hours and 5 s of an H100."]}}